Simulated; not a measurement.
{"formula": "CaCu3Ga2Ta2O12", "space_group": "Pn-3", "property": "electric field gradients and quadrupole couplings", "method": {"name": "r²SCAN+U (U = 3 eV on Cu)", "program": "dft", "known_error": "In our tests on 74 crystals, none a known magnet or with a U, 83 quadrupole couplings lay typically 10% from the measured ones, but small ones can be far off, and in four salts with nearly degenerate d orbitals Fe's Mössbauer splittings were mostly 1.6 to 3 times too large."}, "notes": ["The gradients are for atoms at rest. Vzz is the tensor's principal value of largest size. A coupling is the size of eQVzz/h, for the isotope's tabulated quadrupole moment Q (Stone, IAEA, INDC(NDS)-0833, 2021).", "Spin–orbit coupling is left out, which can move the gradients at and beside Ta. In our tests it moved some heavy elements' by next to nothing, and Bi's in Bi₂Se₃ by over half.", "The gradients are those of the magnetic state, whose order, uneven filling of the orbitals or slight distortion can give a site a gradient or an asymmetry that the structure's symmetry forbids. Where it makes a site's atoms differ, the largest is given. An NQR line leaves out the hyperfine field of that order, which would split it.", "The remaining notes are on the crystal's structure and ground state.", "In our tests on ten oxides and oxychlorides of divalent Cu, the gap in r²SCAN with a U missed measured ones by 0.4 eV on average, and was from 1.0 too narrow to 0.4 too wide.", "r²SCAN+U can choose the wrong magnetic order, or give one to a crystal that really has none."], "caution": "The crystal's structure or ground state is in some doubt; see the notes after the results.", "structure": {"origin_choice": 2, "cell": {"a": 7.462}, "sites": [["Ca", "2a", 0.25, 0.25, 0.25], ["Cu", "6d", 0.25, 0.75, 0.75], ["Ga", "4b", 0, 0, 0], ["Ta", "4c", 0.5, 0.5, 0.5], ["O", "24h", 0.0537, 0.5724, 0.7497]], "relaxed_in": "r²SCAN+U (U = 3 eV on Cu)", "starting_structure": "a calculated one from the Open Quantum Materials Database"}, "values": {"sites": {"Ca": {"Vzz_1e21_V_per_m2": 0.0}, "Cu": {"Vzz_1e21_V_per_m2": -11.0, "asymmetry": 0.17, "Vzz_axis": "along ⟨100⟩", "isotope": "63Cu", "quadrupole_coupling_size_MHz": 58.8, "highest_NQR_line_MHz": 29.5}, "Ga": {"Vzz_1e21_V_per_m2": -0.49, "asymmetry": 0.0, "isotope": "69Ga", "quadrupole_coupling_size_MHz": 2.02, "highest_NQR_line_MHz": 1.01}, "Ta": {"Vzz_1e21_V_per_m2": -4.39, "asymmetry": 0.0, "isotope": "181Ta", "quadrupole_coupling_size_MHz": 337, "highest_NQR_line_MHz": 72.1}, "O": {"Vzz_1e21_V_per_m2": -4.38, "asymmetry": 0.57, "isotope": "17O", "quadrupole_coupling_size_MHz": 2.71, "highest_NQR_line_MHz": 0.77}}}, "ground_state": {"method": "r²SCAN+U", "program": "dft", "energy_above_hull_meV_per_atom": 35, "magnetic_order": "antiferromagnetic"}, "notes_on_the_results": {"notes": ["By Löwdin's projections, Cu's d orbitals hold 9.28 electrons, and dxy + dx²−y² − (dxz + dyz)/2 − dz² is −0.64, with z along the axis of Vzz. These counts move charge from anions to cations, so they compare only between sites with like neighbours, and to about 0.03 electron. A positive imbalance makes Vzz more positive, but uneven p orbitals, which aren't counted, often outweigh it.", "The remaining notes are on the crystal's structure and ground state.", "The electrons with a U may settle in several states, and this is the lowest that a search found in this cell."]}, "run_times": {"this_property": ["r²SCAN+U single point with electric field gradients (40 atoms, 5×5×5 k-mesh, spin-polarised): 61 s on 16 vCPUs (AMD EPYC).", "r²SCAN+U single point (40 atoms, 5×5×5 k-mesh, spin-polarised): 79 s on 16 vCPUs (AMD EPYC).", "Together these used 37 vCPU-minutes."]}}